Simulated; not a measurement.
{"series": "MoO2Br2* + H* → MoO2Br* + HBr* on Mo(110)", "what_changes": "the layer that covers the face", "about": "These values are gathered from the members' own records, and the series may have further members that aren't given here. A pair of members is compared in the methods that have both. The methods disagree on it if two put it in opposite orders, each by more than any stated margin, and it's otherwise too close to tell if one is within that margin. Signs are counted likewise. A percentage is null where the mean size is within the margin. Agreement between methods doesn't show that they're right.", "quantities": [{"quantity": "the top above the reactants, in eV", "methods_and_checks": ["Plane-wave PAW DFT. rev-vdW-DF2 made the structures and vibrations, from starts that learned potentials proposed, and r²SCAN+rVV10, optB88-vdW and RPBE are single points on those structures. optB88-vdW is close kin to rev-vdW-DF2, so their agreement shows little. RPBE has no dispersion, so it binds large fragments too weakly, to the slab and to each other. A star marks what is adsorbed. Energies are electronic, with no zero-point energy unless they say so. PET-MAD ran with D3 dispersion. A covered cell keeps its whole layer, and no barrier to getting through that is counted. Against 15 barriers of small molecules on Ru, Rh, Ir and NiAl, derived from measurements (three are those of functionals that match molecular beams, one of them RPBE), the mean absolute error was 0.41 eV (46% of the mean size) in rev-vdW-DF2, 0.50 (55%) in r²SCAN+rVV10, 0.35 (39%) in optB88-vdW and 0.16 (18%) in RPBE. On average rev-vdW-DF2 put the 7 from the gas 0.56 eV (77%) too low, the 5 splittings on the surface 0.29 eV (31%) too low and the 3 recombinations 0.28 eV (22%) too high. In rev-vdW-DF2, 29 differences between them of over 0.2 eV (0.87 on average) were 58% off, and 86% had the right sign. So rev-vdW-DF2 missed our pass mark (0.2 eV and 25%, with differences under 50% off and 85% right in sign). RPBE met it. Trends between faces are barely tested. No measured case had a halogen, a precursor or a large ligand, or was on Mo or a silicide. That check is of clean faces. Among spectators only two values were checked, water's binding among O on Ru and CO's barrier to burning among O on Rh (with 0.44 of a layer, against the measured 0.5), and the mean absolute error was 0.18 eV (20% of the mean size) in rev-vdW-DF2, 0.33 (37%) in r²SCAN+rVV10, 0.18 (21%) in optB88-vdW and 0.27 (30%) in RPBE. These are too few for a pass."], "members": [{"member": "none", "note": "On the lowest proposed path DFT couldn't converge this step's saddle, so the barrier is only an estimate, which may be too high or too low.", "r²SCAN+rVV10": 2.13, "optB88-vdW": 2.14}, {"member": "H*, 6 in the cell, or 5.3 a nm²", "note": "On the lowest proposed path DFT found no saddle, and its products relaxed straight back to the reactants. The path may rise further, so the barrier is a lower bound for it. Its own record lists doubts.", "rev-vdW-DF2": 2.49, "r²SCAN+rVV10": 2.65, "optB88-vdW": 2.5, "RPBE": 2.4}, {"member": "H*, 12 in the cell, or 10.7 a nm²", "note": "On the lowest proposed path DFT couldn't converge this step's saddle, so the barrier is only an estimate, which may be too high or too low. Its own record lists doubts.", "rev-vdW-DF2": 2.75, "r²SCAN+rVV10": 3.0, "optB88-vdW": 2.72, "RPBE": 2.44}]}]}